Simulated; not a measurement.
{"formula": "Rh5Zn6", "space_group": "Immm", "property": "optical response and colour of a metal", "method": {"name": "r²SCAN", "program": "dft", "known_error": "In our tests on 21 metals, its reflectance near 633 nm missed the measured one by 4 percentage points in the median, but by 19 to 28 in copper, TiN and AuAl₂, and in an earlier test by 38 in VN."}, "notes": ["The spectrum is that of independent particles, without local fields or spin–orbit coupling. The free electrons' damping isn't calculated, but taken as 0.1 eV. The transitions between bands are smeared by 0.1 eV, and their lifetimes, which would smooth peaks and dips, are left out.", "A reflectance is a flat surface's at normal incidence, and the colour is that of its mirror reflection in daylight. They and ε are means over polarisations. The film is free-standing and has that mean ε, and the sunlight is AM1.5G. The sphere is far smaller than the wavelength, and a value for a range is a mean over photon energy.", "The lowest plasmon is taken as the first energy at which ε₁ rises through zero with an ε₂ under 2, or under 5 if that zero is sharp. The strongest peak of energy loss can lie far higher. Over 8 eV ε₁ often grazes zero, so the plasmon can be many eV wide, and another zero could have counted. Its energy hasn't been tested against measurement."], "structure": {"cell": {"a": 4.193, "b": 5.917, "c": 12.497}, "sites": [["Rh", "2a", 0, 0, 0], ["Rh", "4i", 0, 0, 0.3287], ["Rh", "4j", 0.5, 0, 0.1634], ["Zn", "4h", 0, 0.2336, 0.5], ["Zn", "8l", 0, 0.2601, 0.1606]], "relaxed_in": "r²SCAN", "starting_structure": "a calculated one from the Alexandria database"}, "values": {"unscreened_plasma_energy_of_free_electrons_eV": 5.03, "least_unscreened_plasma_energy_over_polarisations_eV": 4.39, "polarisation_of_plasmon_and_onset": "along a", "lowest_plasmon_eV": 12.92, "interband_onset_eV": null, "reflectance_percent": {"450 nm": 51, "550 nm": 57, "633 nm": 58, "650 nm": 59}, "permittivity_at_633_nm": {"ε1": -5.7, "ε2": 17}, "interband_ε2": {"0.5 eV": 70, "0.75 eV": 37, "1 eV": 26, "1.25 eV": 23, "1.5 eV": 22, "2 eV": 16, "3 eV": 10, "5 eV": 7.1}, "plasmonic_quality_−ε1/ε2_at_633_nm": 0.35, "colour_CIELAB": {"L*": 80, "a*": -1, "b*": 5, "C*": 5}, "sunlight_absorbed_by_an_opaque_piece_percent": 36, "daylight_through_a_10_nm_film_percent": 29, "width_of_hyperbolic_range_eV": 0.0, "absorption_of_a_small_sphere_in_water_um2_per_um3": {"400 to 700 nm": 21, "700 to 1350 nm": 5.6}, "mean_interband_ε2_from_800_to_2500_nm": 32}, "ground_state": {"method": "r²SCAN", "program": "dft", "energy_above_hull_meV_per_atom": 67, "magnetic_order": "none"}, "notes_on_the_results": {"notes": ["The free electrons' plasma energy is 5.03 eV (5.5 along a, 5.1 along b and 4.4 along c). The plasmon is given for light polarised along a, where the crystal conducts best. That polarisation's ε₁ first rises through zero at 4.20 eV, but with an ε₂ of 5.3 that is too damped to count as a plasmon. The lowest zero that is sharp, or has little loss, is the plasmon at 12.92 eV.", "For light polarised along a, the ε₂ of the transitions between bands is already over 1 at 0.3 eV, the lowest energy that is looked at, so no onset is given. A clear window, in which it stays under 1 just above the plasmon, is looked for only where the plasmon lies under 5 eV.", "At 633 nm, depending on the polarisation, it reflects 60% along a, 52% along b and 62% along c, a contrast of 10 points.", "The absorption of a small sphere of it in water has no strong, clear peak between 0.5 and 5 eV, but rises to 55 μm² per μm³ by 5 eV. The sphere's plasmon needs ε₁ near −3.5 and a small ε₂.", "From 5.01 eV to 5.70 eV, ε₁ is negative for one polarisation and positive for another, and that is the widest of several such stretches. But to count as hyperbolic it has to be larger in size than ε₂ in both, and no such range is 0.05 eV wide. Within that stretch it comes nearest at 5.36 eV, where ε is 0.44 + 6.3i along a, −1.3 + 7.9i along b and −0.12 + 5.6i along c."]}, "run_times": {"this_property": ["r²SCAN single point with independent-particle optics (11 atoms, 432 k-points, 155 bands, k·p interpolation between the k-points): 4.4 min on 4 vCPUs (Intel Xeon)."]}}